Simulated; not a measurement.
{"formula": "ZnC4N6", "space_group": "Pnma", "property": "effective masses", "method": {"name": "r²SCAN+rVV10 without spin–orbit coupling or phonons, as the bare bands' conductivity masses, averaged over each edge's carriers at 300 K", "program": "The DFT code and BoltzTraP2 26.3.1"}, "notes": ["The layers lie in the ab plane.", "A carrier's mass is the harmonic mean over directions.", "The distance to the next band is the least at one k-point, among the states within 0.1 eV of the edge.", "Values are capped at 50 mₑ. A heavier mass is only rough, and the interpolation's noise can make it far too light.", "Coordinates of k are in the reciprocal axes of the conventional cell.", "The remaining notes are on the crystal's structure and ground state.", "The gap in r²SCAN+rVV10 is typically 20 to 30% too narrow, by our tests."], "caution": "Some of these results are doubtful; see the notes after them.", "structure": {"cell": {"a": 7.659, "b": 7.6, "c": 11.332}, "sites": [["Zn", "4c", 0.2163, 0.25, 0.1558], ["C", "4c", 0.0643, 0.25, 0.478], ["C", "4c", 0.3627, 0.25, 0.4724], ["C", "8d", 0.2258, 0.1007, 0.7755], ["N", "4c", 0.0042, 0.25, 0.0649], ["N", "4c", 0.1612, 0.25, 0.8039], ["N", "4c", 0.2155, 0.25, 0.5259], ["N", "4c", 0.4188, 0.25, 0.0525], ["N", "8d", 0.2261, 0.0425, 0.2569]], "relaxed_in": "r²SCAN+rVV10", "starting_structure": "a measured one from the Crystallography Open Database"}, "values": {"electron_mass_mₑ": 1.7, "electron_masses_by_direction_mₑ": {"along a": 0.76, "along b": 3.1, "along c": 12}, "electron_mass_within_layers_mₑ": 1.2, "electron_density_of_states_mass_mₑ": 3.8, "effective_density_of_conduction_states_at_300_K_per_cm3": 1.8e+20, "conduction_bottom_at": "near k = (0.45, 0.03, 0.06)", "distance_to_the_next_conduction_band_eV": 0.0, "hole_mass_mₑ": 9.8, "hole_masses_by_direction_mₑ": {"along b": 6.3, "along a": 7.5, "along c": "over 50"}, "hole_mass_within_layers_mₑ": 6.8, "hole_density_of_states_mass_mₑ": 15, "effective_density_of_valence_states_at_300_K_per_cm3": 1.4e+21, "valence_top_at": "zone-boundary point k = (0, 0.5, 0.5)", "distance_to_the_next_valence_band_eV": 0.0}, "ground_state": {"method": "r²SCAN+rVV10", "program": "dft", "energy_above_hull_meV_per_atom": 293, "magnetic_order": "none"}, "notes_on_the_results": {"notes": ["Holes, whose edge lies at the zone-boundary point k = (0, 0.5, 0.5): 6.28 mₑ along b, 7.45 along a and 85 along c, with a harmonic mean of 9.83. Within the layers the mass runs from 6.28 mₑ along b to 7.45 along a, with a harmonic mean of 6.82. Their density-of-states mass, with all bands and valleys, is 14.9 mₑ. Two bands meet at the edge."], "on_the_method": {"known_error": "We have no test on bands as narrow as its holes', whose masses depend strongly on the functional, and whose real carriers often hop as small polarons, while in our tests the electrons' masses of 12 semiconductors were 8% off HSE06's."}}, "run_times": {"this_property": ["r²SCAN+rVV10 single point with band energies, 6 runs (44 atoms, 18 k-points): from 21 s (bands at 1 k-point) to 3.0 min (bands at 320 k-points) on 16 vCPUs, summing to 11 min.", "BoltzTraP2, band interpolation and Boltzmann transport (44 atoms, 16 bands, 389 irreducible k-points): 5 s on 4 vCPUs (AMD EPYC).", "Together these used 2.9 vCPU-hours."]}}